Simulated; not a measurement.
{"formula": "LaCdPO", "space_group": "R-3m", "property": "band gap under pressure", "method": {"name": "r²SCAN, from cells of slightly less and more volume with the shape and atoms relaxed, at 0 K", "program": "dft", "known_error": "In our tests of r²SCAN on nine mostly stiff crystals without moments, the gap's dE/d ln V was on average 1.0 eV from the measured one and its dE/dP 7 meV per GPa, though a soft crystal's error per GPa can be many times that."}, "notes": ["The remaining notes are on the crystal's structure and ground state.", "The gap in r²SCAN is typically 20 to 30% too narrow, by our tests."], "values": {"gap_slope_with_pressure_meV_per_GPa": 22.3, "gap_slope_with_log_volume_eV": -1.9, "least_direct_gap_slope_with_log_volume_eV": -2.13, "hydrostatic_bulk_modulus_GPa": 85.2}, "structure": {"cell": {"a": 4.193, "c": 32.19}, "sites": [["La", "6c", 0, 0, 0.1207], ["Cd", "6c", 0, 0, 0.3025], ["P", "6c", 0, 0, 0.3906], ["O", "6c", 0, 0, 0.1935]], "relaxed_in": "r²SCAN", "starting_structure": "a calculated one, made by putting other elements into a structure from the Materials Project or the Crystallography Open Database and relaxing it with the learned potential PET-OMat"}, "ground_state": {"method": "r²SCAN", "program": "dft", "energy_above_hull_meV_per_atom": 0, "band_gap_eV": 1.61, "magnetic_order": "none"}, "notes_on_the_results": {"notes": ["With 2% less and more volume (steps of 0.02 in ln V), and the shape and atoms relaxed, the pressure changes by +1.79 and −1.62 GPa, which is a bulk modulus of 85.2 GPa. Each 1% of volume changes a by 0.32% and c by 0.36%.", "The r²SCAN gap changes by +36 meV when squeezed and by −40 meV when stretched, so dE/d ln V is −1.90 eV and dE/dP is 22.3 meV per GPa.", "The least direct gap changes by +41 meV when squeezed and by −44 meV when stretched, so its dE/d ln V is −2.13 eV and its dE/dP is 25.0 meV per GPa."]}, "run_times": {"this_property": ["r²SCAN relaxation in a fixed cell, 5 runs (8 atoms, 338 k-points): from 4 s (2 steps) to 16 s (4 steps) on 16 vCPUs, summing to 52 s.", "r²SCAN single point with band energies, 3 runs (8 atoms, bands at 34 k-points): from 12 s (100 k-points) to 12 s (64 k-points) on 4 vCPUs (Intel Xeon), summing to 36 s.", "Together these used 16 vCPU-minutes."]}}